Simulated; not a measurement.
{"formula": "P2TeO6F2", "space_group": "P-3", "property": "dielectric response", "method": {"name": "r²SCAN perturbation theory for the field, and r²SCAN+rVV10 finite displacements for the vibrations, at 0 K", "program": "dft", "known_error": "In our tests against measurements, in r²SCAN, electronic permittivities of main-group and closed-shell compounds were typically 4% too high (65 crystals)."}, "notes": ["The indices and the reflectance, at normal incidence, hold well below the gap and above the vibrations, and the polarisability is by Clausius and Mossotti's relation. A single permittivity is a mean over directions, and the single index and the reflectance follow from the mean electronic permittivity. The principal indices are listed lowest first, and the birefringence is their spread.", "Tensors have x along a and y in the plane of a and b, and a Born tensor is that of the atom at its site's listed position, with a row for each direction of the field.", "The listed frequencies are harmonic, at Γ and transverse, with each degenerate set given once, and a negative one is imaginary. Stability away from Γ wasn't calculated.", "The values leave out spin–orbit coupling.", "The remaining notes are on the crystal's structure and ground state.", "The gap in r²SCAN+rVV10 is typically 20 to 30% too narrow, by our tests.", "With spin–orbit coupling a gap in r²SCAN+rVV10 is usually too narrow, so it needn't be nearer the real one than the gap without."], "caution": "Some of these results are doubtful; see the notes after them.", "values": {"static_permittivity": null, "electronic_permittivity": 2.99, "ionic_permittivity": null, "refractive_index": 1.73, "principal_refractive_indices": [1.594, 1.791, 1.791], "birefringence": 0.197, "reflectance_below_the_gap": 0.071, "electronic_polarisability_Å3_per_formula_unit": 14.7, "static_permittivity_tensor": null, "electronic_permittivity_tensor": [[3.21, 0, 0], [0, 3.21, 0], [0, 0, 2.54]], "born_charges_e": [{"site": "P", "mean": 4.2, "tensor": [[4.59, -1.37, 0], [1.37, 4.59, 0], [0, 0, 3.43]]}, {"site": "Te", "mean": 5.6, "tensor": [[6.41, 0.76, 0], [-0.76, 6.41, 0], [0, 0, 3.97]]}, {"site": "O", "mean": -1.98, "tensor": [[-1.08, 0.2, 0.09], [-0.32, -3.66, -1.45], [0.07, -0.94, -1.22]]}, {"site": "F", "mean": -1.05, "tensor": [[-0.69, 0.21, 0], [-0.21, -0.69, 0], [0, 0, -1.76]]}], "infrared_active_frequencies_cm-1": [-28, 110, 167, 297, 350, 475, 521, 893, 981, 996], "permittivity_that_each_adds": null, "other_optical_frequencies_cm-1": [107, 154, 183, 328, 380, 494, 552, 906, 1066, 1066], "highest_polar_longitudinal_frequency_cm-1": 1182}, "structure": {"cell": {"a": 5.115, "c": 6.821}, "sites": [["P", "2d", "1/3", "2/3", 0.2451], ["Te", "1a", 0, 0, 0], ["O", "6g", 0.0611, 0.3679, 0.1848], ["F", "2d", "1/3", "2/3", 0.4712]], "relaxed_in": "r²SCAN+rVV10", "starting_structure": "a calculated one from the Alexandria database"}, "ground_state": {"method": "r²SCAN+rVV10", "program": "dft", "energy_above_hull_meV_per_atom": 24, "magnetic_order": "none"}, "notes_on_the_results": {"notes": ["The static permittivity is too unsure to count as a result. A polar vibration, at 28i cm⁻¹, is too near zero to tell whether the crystal would distort, since for such a vibration a real frequency under 31 cm⁻¹ can't be told from an imaginary one. From the electrons and the real vibrations alone, the static permittivity would be 12.9 in the plane of a and b and 4.41 along c, with a mean of 10.1. That leaves out a polar vibration that came out imaginary or at zero, so a real crystal's value may be far higher for a field along that vibration's dipole.", "The lowest optical vibration's kinetic energy is 49% F and 45% O, and the highest one's 58% O and 42% P.", "The structure's symmetry forbids piezoelectricity."]}, "run_times": {"this_property": ["r²SCAN+rVV10 finite-difference Γ-point phonons with their ground state (11 atoms, 72 k-points): 31 s on 16 vCPUs (AMD EPYC).", "r²SCAN DFPT permittivity and Born charges with their ground state (11 atoms, 72 k-points, further k-points of its own for the field's response): 8 s on 16 vCPUs (AMD EPYC).", "Together these used 10 vCPU-minutes."]}}